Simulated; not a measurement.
{"fragment": "SiH2CH3", "formula": "SiCH5", "covered_by": "CO*, 12 in the cell, or 9.6 a nm²", "face": "tetragonal WSi₂(112)", "about": "Part of a network of reactions for the thermal atomic layer deposition of WSi2 on itself. The slab was cut from the crystal at rev-vdW-DF2's lattice (a = 3.226, c = 7.858 Å), and is 8.4 Å thick, with its lowest 57% of atoms held and Si outermost. In rev-vdW-DF2 it had the lowest surface energy of 19 endings of 9 low-index faces that aren't polar, each in its smallest cell, at chemical potentials midway between those of the film's equilibria with its two neighbouring solids. In rev-vdW-DF2's tests of this slab with Cl, CO and an adatom, a finer k-mesh than the energies' moved an energy of adsorption by up to 0.005 eV (0.3%), a wider cell (where the site was the same) by 0.04 eV (2.4%), and more held layers by 0.09 eV (5.5%), where the percentages are of those energies' mean size. Its outer atoms shift off their symmetric places, in patterns that lie within 0.02 eV a cell of one another. The film is taken to be this form of the crystal, though it may grow in another, or be amorphous.", "method": "Plane-wave PAW DFT in our DFT code. rev-vdW-DF2 made the structures and vibrations, from starts that learned potentials proposed, and r²SCAN+rVV10, optB88-vdW and RPBE are single points on those structures. optB88-vdW is close kin to rev-vdW-DF2, so their agreement shows little. RPBE has no dispersion, so it binds large fragments too weakly, to the slab and to each other. A star marks what is adsorbed. Energies are electronic, with no zero-point energy unless they say so. PET-MAD ran with D3 dispersion. The slab is W24Si60, with its lowest 48 atoms held, in a cell of 1.24 nm² by 27.5 Å, with a dipole correction. Its k-mesh is 2×2 shifted for structures and 3×3 for energies, which are extrapolated from a Gaussian smearing of 0.2 eV. Each energy had a search for lower electronic states. rev-vdW-DF2's also tested for a magnet, and the other methods have spin only where it found one. In a bond or a structure the slab's atoms are marked (s) and the layer's (l), and z is from the slab's highest atom under the layer alone. Atoms count as bonded within 1.22 times the sum of their covalent radii plus 0.1 Å, and hollows of different stacking aren't told apart. Wavenumbers are with the slab held still, so by the reduced mass the stretch of a bond to one of its atoms is too low, by up to about half where that atom is much the lighter. The layer is held still too, so the stretch of a heavy atom's bond to one of its light atoms can be several times too low. The layer's copies are spectators, and whatever the equation names is added to them. Every structure has that same count, which stay whole on the slab but are arranged anew, and its energy is taken against the layer alone, as its own search arranged it, which needn't be the lowest way. What is added can squeeze the spectators into the rest of a small cell, which can cost more than on a wide face at this coverage. Only a metal atom that is added, bare or in a complex, may bond to spectators, and not if one of its ligands is their like. Any other bond to one counts as another species, and so as another step. Whether such a layer would form, or last at a process's temperature, isn't tested here.", "the_layer_alone_in_rev-vdW-DF2": {"copies_by_their_bonds": {"C to 2 Si": 5, "C to 1 W": 3, "C to 1 Si and 1 W": 3, "C to 1 Si": 1}, "it_rebuilds_the_face": "It moves atoms of the slab by up to about 1.7 Å."}, "known_errors": ["Against 9 binding energies of H, O and small molecules on Ru, Rh and Ir, derived from measurements, the mean absolute error was 0.33 eV (29% of the mean size) in rev-vdW-DF2, 0.49 (43%) in r²SCAN+rVV10, 0.33 (29%) in optB88-vdW and 0.29 (25%) in RPBE. In rev-vdW-DF2, all of them were too strong. RPBE's error is mostly that of NH₃ and two alkanes, which it binds too weakly or not at all. In rev-vdW-DF2, 7 differences between them of over 0.2 eV (0.61 on average) were 25% off, and 100% had the right sign. So rev-vdW-DF2 missed our pass mark (0.2 eV and 25%, with differences under 50% off and 85% right in sign). Trends between faces are barely tested. No measured case had a halogen, a precursor or a large ligand, or was on Mo or a compound.", "That check is of clean faces. Among spectators only two values were checked, water's binding among O on Ru and CO's barrier to burning among O on Rh (with 0.44 of a layer, against the measured 0.5), and the mean absolute error was 0.18 eV (20% of the mean size) in rev-vdW-DF2, 0.33 (37%) in r²SCAN+rVV10, 0.18 (21%) in optB88-vdW and 0.27 (30%) in RPBE. These are too few for a pass.", "A lower arrangement may exist. A fragment that is no step's reactant has seldom had such a start.", "Of 161 random states and tops on covered faces, a search twice as long from another seed found one lower by over 0.1 eV for 29 (18%), by 1.12 eV at most, and only a higher one for 25. It found one for 1 of the 2 that had none.", "In 14 random cases with no spin in the narrower cells, VASP's r²SCAN+rVV10 gave the saddles' heights over their two ends within 0.008 eV of this program's on average (1.0% of their mean size), and 0.04 eV at worst."], "search": "The learned potential PET-MAD relaxed 124 starts, and then 160 changes to the lowest. Some were set aside, as two spectators came within bonding distance (39 starts); it bonded to a spectator (22 starts); one of the slab's atoms left its site (19 starts); a spectator rose out of contact with the slab (2 starts); it broke up (1 start). Another learned potential relaxed the lowest again. DFT relaxed 3 of the proposed structures.", "reaction": "CH4(g) + SiH4(g) → SiH2CH3* + 1.5 H2(g)", "its_energy_eV": {"covered": {"r²SCAN+rVV10": -0.58, "optB88-vdW": -0.58, "RPBE": 0.17, "signs": "differ, but only by RPBE's"}, "clean": {"rev-vdW-DF2": -0.67, "r²SCAN+rVV10": -0.72, "optB88-vdW": -0.7, "RPBE": -0.2}}, "rise_from_the_clean_face_eV": {"r²SCAN+rVV10": 0.15, "optB88-vdW": 0.12, "RPBE": 0.37, "signs": "agree"}, "in_rev-vdW-DF2": {"bonded": "Si to 1 Si", "bonded_on_the_clean_face": "Si to 1 Si", "bonds_to_the_slab_Å": {"Si5–Si(s)": [2.37]}, "own_bonds_Å": {"C1–H2": 1.1, "C1–H3": 1.1, "C1–H4": 1.1, "C1–Si5": 1.87, "Si5–H6": 1.49, "Si5–H7": 1.49}, "bader_charge_e": 0.42, "bader_charges_e": {"C1": -0.73, "H2": 0.04, "H3": 0.06, "H4": 0.03, "Si5": 2.3, "H6": -0.63, "H7": -0.64}, "work_function_eV": {"the_layer_alone": 5.47, "with_it": 5.01}, "wavenumbers_cm-1": "47 85 107 152 185 284 436 599 658 697 843 870 912 1244 1400 1410 2164 2196 2950 3025 3048", "to_the_nearest_spectators_Å": ["H7–O(l) 2.63", "H3–O(l) 2.77", "H2–O(l) 2.92"], "structure_Å": "C1 0.00 0.00 3.62; H2 -1.01 -0.33 3.33; H3 0.73 -0.75 3.28; H4 0.03 0.06 4.72; Si5 0.39 1.69 2.92; H6 -0.49 2.76 3.48; H7 1.81 2.08 3.11; Si(s) -0.19 1.61 0.62; O(l) 4.35 2.26 2.44; O(l) 2.07 -3.00 2.40; O(l) -3.23 -0.06 1.46"}, "doubts": ["Some of these results are doubtful; see the notes after them."], "notes_on_the_results": {"doubts": ["SiH2CH3*, with the layer, moves an atom of the slab by about 1.96 Å, so it doesn't simply lie on the face as that was cut.", "In rev-vdW-DF2 1 of 5 starts of SiH2CH3* on the clean face didn't stay as they were. The lowest of those became SiHCH3* + H*, 0.37 eV below the given state, which may be short-lived.", "The layer itself may not last. In rev-vdW-DF2 a structure of it in which one of the slab's atoms left its site lay 1.03 eV lower, and was set aside."]}, "run_times": ["a search for a fragment's layers with the learned potential PET-MAD (140 atoms): 8,206 s on 16 vCPUs (AMD EPYC).", "anneals by molecular dynamics, and relaxations with a learned potential, and not DFT (108 atoms): 87 s on one shared H100.", "relaxations with a learned potential, and not DFT, 2 runs (108 to 115 atoms): 2 to 3 s each on one shared H100.", "rev-vdW-DF2 relaxation of a slab in our DFT code, 8 runs (108 to 115 atoms): 245 to 382 s each on 16 vCPUs (AMD EPYC, Intel Xeon).", "rev-vdW-DF2 single point on a slab in our DFT code, with a search for lower electronic states, 6 runs (108 to 115 atoms): 23 to 523 s each on 16 vCPUs (AMD EPYC, Intel Xeon).", "a search for a fragment's poses with the learned potential PET-MAD (91 atoms): 167 s on 16 vCPUs (AMD EPYC).", "a search for a fragment's poses among spectators with the learned potential PET-MAD (115 atoms): 1,353 s on 16 vCPUs (Intel Xeon).", "r²SCAN+rVV10 single point on a slab in our DFT code, with a search for lower electronic states, 3 runs (108 to 115 atoms): 241 to 722 s each on 16 vCPUs (Intel Xeon).", "optB88-vdW single point on a slab in our DFT code, with a search for lower electronic states, 3 runs (108 to 115 atoms): 50 to 69 s each on 16 vCPUs (AMD EPYC, Intel Xeon).", "RPBE single point on a slab in our DFT code, with a search for lower electronic states, 3 runs (108 to 115 atoms): 47 to 125 s each on 16 vCPUs (AMD EPYC, Intel Xeon).", "rev-vdW-DF2 force constants of an adsorbate by finite differences in our DFT code, 2 runs (115 atoms): 238 to 741 s each on 16 vCPUs (Intel Xeon)."]}